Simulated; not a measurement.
{"formula": "SrCa2YSe4", "space_group": "P2/m", "property": "orbital make-up of the electronic states", "method": {"name": "r²SCAN+rVV10, with Löwdin's projections of the states", "program": "our DFT code", "known_error": "In our tests on 61 crystals, our DFT code and VASP agreed within 0.05 eV on a centre and 1 point on a share nine times in ten, but another choice of orbitals often changes a share by 10 to 60% of itself, and typically moves a centre by 0.1 eV, or by 0.3 for an early metal's d and 0.7 for a metal's p."}, "notes": ["Our DFT code projects the states on free atoms' orbitals, made orthogonal by Löwdin's method, and our own script averages over energy, so counts and shares are approximate.", "A shell's centre is the mean energy of the middle 80% of its filled states, over all its element's atoms, and its marks are the means around their 10% and 90% points. Its count includes its share of the bonds, so a formally empty shell has one too.", "Energies are from the Fermi level, and states are counted down to −17 eV. A shell may have gaps between its marks, so its centre is a mean and needn't be a level. Weight in a distant band can pull a mark far out, and the centre too.", "Densities of states are of both spins, and are converged to about 5%, except beside narrow peaks and in dips. Those at the Fermi level are averaged over about 0.1 eV, so beside a steep edge they take in its tail.", "The rest of the states lies in shells that aren't named, such as most elements' outer s, or in no orbital, as between the atoms. Most metals' empty p shells aren't projected on, so their neighbours' counts and shares take in part of that weight.", "The empty d shells of Sr and Ca are projected on for the shares, and not for the counts.", "The d shells of Sr, Ca and Y are wide enough to take in part of the neighbours' states, so their weight in the filled states and at the Fermi level can be too high.", "These states are calculated without spin–orbit coupling, which would split Se 4p."], "values": {"filled_shells": {"Y 4d": {"electrons_per_atom": 2.0, "centre_eV": null, "lower_mark_eV": null, "upper_mark_eV": -0.2}, "Se 4p": {"electrons_per_atom": 5.2, "centre_eV": -4.48, "lower_mark_eV": -5.6, "upper_mark_eV": -3.7}}, "states_at_the_fermi_level_per_eV_per_atom": 0.25, "mean_states_per_eV_per_atom_in_ranges_from_the_fermi_level": {"−1.5 to 0 eV": 0.083, "−0.3 to 0 eV": 0.22, "0 to 0.3 eV": 0.33, "0 to 1.5 eV": 0.46}, "shares_at_the_fermi_level_percent": {"Y 4d": 49, "Ca 3d": 25, "Sr 4d": 13, "Se 4p": 7, "the rest": 6}, "states_at_the_fermi_level_per_eV_per_atom_of_its_element": {"Sr 4d": 0.27, "Ca 3d": 0.25, "Y 4d": 0.98, "Se 4p": 0.037}}, "structure": {"cell": {"a": 7.253, "b": 4.176, "c": 7.29, "beta": 109.29}, "sites": [["Sr", "1a", 0, 0, 0], ["Ca", "1e", 0.5, 0.5, 0], ["Ca", "1g", 0.5, 0, 0.5], ["Y", "1f", 0, 0.5, 0.5], ["Se", "2m", 0.2499, 0, 0.7408], ["Se", "2n", 0.2559, 0.5, 0.2629]], "relaxed_in": "r²SCAN+rVV10", "starting_structure": "a calculated one from the Alexandria database"}, "ground_state": {"method": "r²SCAN+rVV10", "program": "our DFT code", "energy_above_hull_meV_per_atom": 34, "magnetic_order": "none"}, "notes_on_the_results": {"notes": ["Part of Y 4d lies far down, among the s bands, which pull its lower mark down to −11.1 eV, and can pull its centre too, which comes out at −4.05 eV, so neither is given as a value.", "Within 1.5 eV of the Fermi level the density of states, per eV and atom and averaged over about 0.1 eV, is highest (0.65) at the upper end of that range. Unaveraged, it is under 0.002, as in a gap or a very light band, from about −2.93 to −0.88 eV."]}, "run_times": {"this_property": ["Our DFT code, r²SCAN+rVV10 single point with density of states, 2 runs (8 atoms, 225 k-points, 1,600-point k-mesh for the density of states): 40 to 42 s each on 16 vCPUs (AMD EPYC).", "Of these, the runs added for the analysis of the shells (methods run: r²SCAN+rVV10) used 11 vCPU-minutes.", "Of these, the runs added for the analysis of the Fermi level (methods run: r²SCAN+rVV10) used 11 vCPU-minutes.", "A calculation may also rest on runs that weren't added for it."]}}